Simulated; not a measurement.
{"formula": "CuTiPSe5", "space_group": "P-1", "property": "point defect", "of": {"defect": "interstitial Cu"}, "method": {"name": "r²SCAN+rVV10 supercell at one k-point, searched from several starting structures in PBEsol, corrected for its size, and set against HSE06's band edges", "program": "VASP 6.6.1, with our DFT code for the band edges and the permittivity, and pydefect 0.10.1 for the correction"}, "notes": ["Charges from +3 to −1 were calculated, in a supercell of 96 atoms whose images lie 11.4 Å apart. There, at one mean-value k-point, away from Γ, VASP relaxed nine defect structures with PBEsol, and then, with r²SCAN+rVV10, the best at each charge that the defect held. A relaxation stops, often at its first step in the second functional, once it is predicted to gain under 4 meV more in the first or 8 meV in the second, and that gain is counted. One that runs out of steps may have up to 50 meV left. The size correction (after Kumagai and Oba) uses a static permittivity of 6.7 to 19.0 by axis, from our DFT code's perturbation theory with r²SCAN. That functional gives this crystal a direct gap of only 0.40 eV, so the permittivity is a rough one, from a coarse k-mesh that avoids the points of high symmetry.", "Where Cu has a partly filled d or f shell, its levels are less sure, since r²SCAN misplaces such a shell.", "Each charge's spin was chosen at a k-point that splits degenerate levels, and in PBEsol unless another came close there, so a higher one may be the true one. Only its likeliest places were calculated, so a lower one may have been missed. Only the nearest neighbours are listed, so longer bonds may be left out.", "The remaining notes are on the crystal's structure and ground state.", "r²SCAN+rVV10 puts Cu's and Ag's filled d levels too high, so such a compound's gap is typically 0.6 to 1.1 eV too narrow, and can close."], "values": {"host_band_gap_eV": 0.93, "stable_charges": [1, 0], "transition_levels": [{"charges": "+1/0", "above_valence_band_eV": 0.53, "below_conduction_band_eV": 0.41}], "formation_energy_with_fermi_level_at_valence_band_top_eV": {"+1": 0.01, "0": 0.54}, "formation_energy_with_fermi_level_in_mid_gap_eV": 0.48, "growth_for_these_energies": {"favours_the_defect": "most", "chemical_potentials_from_elements_at_0_K_eV": {"Cu": -0.28}, "in_equilibrium_with": ["solid TiSe₂ from the Materials Project", "solid CuP₂Se from OQMD", "solid Cu₃PSe₄ from the Materials Project"]}, "opposite_growth": {"chemical_potentials_from_elements_at_0_K_eV": {"Cu": -0.57}, "in_equilibrium_with": ["elemental Se", "solid TiSe₂ from the Materials Project", "solid TiP₂Se₆ (structure by analogy)"], "adds_to_formation_energy_eV": 0.29}, "unpaired_electrons": {"+1": 0, "0": 1}, "capture_of_a_carrier": {"charge_before": 0, "captures": "hole", "zero_phonon_line_eV": 0.53, "relaxation_energy_eV": 0.2, "mean_phonon_energy_meV": 31, "huang_rhys_factor": 6.5, "classical_barrier_to_nonradiative_capture_eV": 0.13, "emission_peak_if_radiative_eV": 0.33, "emission_width_at_300_K_eV": 0.25}}, "structure": {"cell": {"a": 7.29, "b": 7.202, "c": 15.276, "alpha": 78.32, "beta": 89.96, "gamma": 76.75}, "sites": [["Cu", "2i", 0.0355, 0.3471, 0.3714], ["Cu", "2i", 0.447, 0.732, 0.8628], ["Ti", "2i", 0.2256, 0.4997, 0.4998], ["Ti", "2i", 0.2727, 0.5028, 0.9999], ["P", "2i", 0.0649, 0.2148, 0.1554], ["P", "2i", 0.4636, 0.6578, 0.6478], ["Se", "2i", 0.0088, 0.4596, 0.8848], ["Se", "2i", 0.0616, 0.2289, 0.529], ["Se", "2i", 0.0925, 0.0806, 0.2943], ["Se", "2i", 0.1534, 0.8667, 0.9257], ["Se", "2i", 0.2516, 0.5549, 0.3283], ["Se", "2i", 0.275, 0.4438, 0.6717], ["Se", "2i", 0.3191, 0.1395, 0.0716], ["Se", "2i", 0.4122, 0.8996, 0.7113], ["Se", "2i", 0.4393, 0.7597, 0.4997], ["Se", "2i", 0.4754, 0.612, 0.1003]], "relaxed_in": "r²SCAN+rVV10", "starting_structure": "a guess, made by putting other elements into another crystal's structure, and relaxing or resizing it with learned potentials"}, "ground_state": {"method": "r²SCAN+rVV10", "program": "our DFT code", "energy_above_hull_meV_per_atom": 0, "magnetic_order": "none"}, "notes_on_the_results": {"notes": ["Aligned by the mean electrostatic potential, HSE06's valence-band top lies 0.24 eV below r²SCAN+rVV10's, and its conduction-band bottom 0.32 eV above r²SCAN+rVV10's, whose gap is 0.37 eV with the supercell's settings. Unless it is said below, a deep level stays put while those edges move, so its depth changes by that edge's shift.", "At a charge of +1, it has 3 Se at 2.27 to 2.38 Å. At a charge of 0, with one unpaired electron and 76% of the atoms' spin on two Ti, it has 3 Se at 2.25 to 2.35 Å.", "From its element at 0 K, whatever else that would form, it costs 0.28 eV less.", "At a charge of 0 the defect can capture a hole from the valence-band top, which frees 0.53 eV. The atoms then move, by 2.0 amu^½ Å in mass-weighted distance, and give 0.20 eV to phonons, so the emission peaks at 0.33 eV. Of that relaxation, 0.04 eV is the correction for the cell's size, mostly for the ions' polarisation beyond it. The motion and its forces are only those within the cell. By the forces that set off that motion, the phonons' mean energy is 31 meV, and so the Huang–Rhys factor is 6.5. That makes the band 0.19 eV wide at half its height in the cold, and 0.25 eV at 300 K. The two states' parabolas cross 0.13 eV up, which is the classical barrier to capture without light. Any error in HSE06's gap passes into these energies. Stiff modes rule the phonons' mean energy, so the Huang–Rhys factor is a lower bound. In our tests in GaN, this method's emission peaks were 0.15 to 0.9 eV too low."], "on_the_method": {"known_error": "This sort of defect wasn't checked systematically, but donors' levels deeper than 0.1 eV were 0.4 eV from measured ones on average, and anion vacancies' 0.6 eV; formation energies were 0.5 eV off for Schottky and Frenkel pairs, nearly all in halides, and a like calculation of neutral oxygen vacancies was 0.8 eV off."}}, "run_times": {"this_property": ["Our DFT code, r²SCAN single point, 2 runs (32 atoms): 12 s (16 k-points) and 31 s (60 k-points) on 16 vCPUs (AMD EPYC).", "Our DFT code, r²SCAN single point with band energies, 3 runs (32 atoms): from 21 s (24 k-points, bands at 4 k-points) to 87 s (36 k-points, bands at 134 k-points) on 16 vCPUs, summing to 2.4 min.", "Our DFT code, HSE06 single point with band energies (32 atoms, 12 k-points, bands at 2 k-points): 5.8 min on 32 vCPUs (Intel Xeon).", "Our DFT code, HSE06 single point (32 atoms, 12 k-points): 4.2 min on 32 vCPUs (Intel Xeon).", "Our DFT code, r²SCAN DFPT permittivity and Born charges with their ground state (32 atoms, 12 k-points): 32 min on 16 vCPUs (AMD EPYC).", "Our DFT code, r²SCAN DFPT Γ-point phonons with their ground state (32 atoms, 12 k-points): 2.6 min on 16 vCPUs (AMD EPYC).", "pydefect, finite-size charge corrections, 21 runs: 2 to 4 s each on 4 vCPUs, summing to 58 s.", "Its runs, timed or not, include those on the perfect crystal, and any on an element, but not those behind its hull of competing phases."]}}